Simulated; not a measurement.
{"formula": "Ni2Pt6Ga", "space_group": "P4_2/mnm", "property": "electric field gradients and quadrupole couplings", "method": {"name": "r²SCAN", "program": "our DFT code", "known_error": "These runs use our DFT code's usual PAW data, as the ground state did."}, "notes": ["The gradients are for atoms at rest. Vzz is the tensor's principal value of largest size. A coupling is the size of eQVzz/h, for the isotope's tabulated quadrupole moment Q (Stone, IAEA, INDC(NDS)-0833, 2021). A site's number counts its element's sites in the structure's order.", "Spin–orbit coupling is left out, which can move the gradients at and beside Pt. In our tests it moved some heavy elements' by next to nothing, and Bi's in Bi₂Se₃ by over half.", "The gradients are those of the magnetic state, whose order, uneven filling of the orbitals or slight distortion can give a site a gradient or an asymmetry that the structure's symmetry forbids. Where it makes a site's atoms differ, the largest is given. An NQR line leaves out the hyperfine field of that order, which would split it.", "The remaining notes are on the crystal's structure and ground state.", "r²SCAN can give a metal moments that are too large, or that the real one lacks, and can choose the wrong order."], "caution": "Some of these results are doubtful; see the notes after them.", "structure": {"cell": {"a": 8.062, "c": 3.917}, "sites": [["Ni", "4f", 0.3199, 0.3199, 0], ["Pt", "4g", 0.3529, 0.6471, 0], ["Pt", "8i", 0.0085, 0.675, 0], ["Ga", "2a", 0, 0, 0]], "relaxed_in": "r²SCAN", "starting_structure": "a calculated one from the Alexandria database"}, "values": {"sites": {"Ni": {"Vzz_1e21_V_per_m2": 4.46, "asymmetry": 0.64, "isotope": "61Ni", "quadrupole_coupling_size_MHz": 17.5, "highest_NQR_line_MHz": 9.32}, "Pt1": {"Vzz_1e21_V_per_m2": -6.49, "asymmetry": 0.75, "Vzz_axis": "at right angles to c"}, "Pt2": {"Vzz_1e21_V_per_m2": 4.42, "asymmetry": 0.54, "Vzz_axis": "at right angles to c"}, "Ga": {"Vzz_1e21_V_per_m2": -2.98, "asymmetry": 0.83, "isotope": "69Ga", "quadrupole_coupling_size_MHz": 12.3, "highest_NQR_line_MHz": 6.84}}}, "ground_state": {"method": "r²SCAN", "program": "our DFT code", "energy_above_hull_meV_per_atom": 18, "magnetic_order": "ferromagnetic"}, "notes_on_the_results": {"notes": ["By Löwdin's projections in our DFT code, Pt1's d orbitals hold 9.01 electrons, and dxy + dx²−y² − (dxz + dyz)/2 − dz² is +0.03, with z along the axis of Vzz; Pt2's d orbitals hold 9.01 electrons, and dxy + dx²−y² − (dxz + dyz)/2 − dz² is −0.04, with z along the axis of Vzz. These counts move charge from anions to cations, so they compare only between sites with like neighbours, and to about 0.03 electron. A positive imbalance makes Vzz more positive, but uneven p orbitals, which aren't counted, often outweigh it.", "The gradient at Pt1 and Pt2 is what is left of large parts that cancel.", "The gradient at Ni is less sure than the known error says. In our repeats of gradients over 0.3 × 10²¹ V/m² that passed our other checks, our DFT code's and VASP's sizes differed by over a quarter at 17 of 48 sites of Ni, against 4% of the sites of most other elements.", "At Ni and Ga, a coarser mesh of k-points may change the gradient by up to a quarter, or by 0.04 × 10²¹ V/m² where it is small.", "We haven't compared a gradient at Pt1 and Pt2 with measurement, so the known error doesn't cover it.", "Where the asymmetry is near 1, Vzz's sign and axis say little."]}, "run_times": {"this_property": ["Our DFT code, r²SCAN single point with electric field gradients (18 atoms, 704 k-points, spin-polarised): 2.5 min on 16 vCPUs (Intel Xeon).", "Our DFT code, r²SCAN single point with electric field gradients on a coarser k-mesh as a check (18 atoms, 350 k-points, spin-polarised): 3.2 min on 4 vCPUs (Intel Xeon).", "Our DFT code, r²SCAN single point (18 atoms, 324 k-points, spin-polarised): 1.8 min on 16 vCPUs (Intel Xeon).", "Together these used 82 vCPU-minutes."]}}